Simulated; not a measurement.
{"formula": "Ac2ZnSnO6", "space_group": "P2_1/c", "property": "orbital make-up of the electronic states", "method": {"name": "r²SCAN, with Löwdin's projections of the states", "program": "our DFT code", "known_error": "In our tests on 61 crystals, our DFT code and VASP agreed within 0.05 eV on a centre and 1 point on a share nine times in ten, but another choice of orbitals often changes a share by 10 to 60% of itself, and typically moves a centre by 0.1 eV, or by 0.3 for an early metal's d and 0.7 for a metal's p."}, "notes": ["Our DFT code projects the states on free atoms' orbitals, made orthogonal by Löwdin's method, and our own script averages over energy, so counts and shares are approximate.", "A shell's centre is the mean energy of the middle 80% of its filled states, over all its element's atoms, and its marks are the means around their 10% and 90% points. Its count includes its share of the bonds, so a formally empty shell has one too.", "What a shell has below the lowest energy that is counted, as in the 2s bands of N, O and F, is left out, so its count can be short.", "In our tests against measurement (in arXiv:1505.05245 and arXiv:2007.11150), r²SCAN put the d states of Zn and Cd 1.6 to 3.2 eV too high.", "Energies are from the valence-band top, and states are counted down to −12 eV, or −17 for Zn 3d and Sn 5s. A shell may have gaps between its marks, so its centre is a mean and needn't be a level. Weight in a distant band can pull a mark far out, and the centre too.", "The shares of the highest filled and the lowest empty state are means over any states that are degenerate with them. Those within 0.3 eV can differ, since a flatter band nearby can outweigh that state.", "The d shell of Ac is wide enough to take in part of the neighbours' states, so its weight in the filled states can be too high.", "The f shell of Ac is empty in the free atom, so its count is mixed in from other states, and its weight in the filled states depends much on the projection.", "These states are calculated without spin–orbit coupling, which would split Sn 5p.", "The remaining notes are on the crystal's structure and ground state.", "The gap in r²SCAN is typically 20 to 30% too narrow, by our tests."], "caution": "Some of these results are doubtful; see the notes after them.", "structure": {"cell": {"a": 5.786, "b": 5.79, "c": 10.006, "beta": 125.27}, "sites": [["Zn", "2a", 0, 0, 0], ["Ac", "4e", 0.2429, 0.0291, 0.7495], ["Sn", "2d", 0.5, 0, 0.5], ["O", "4e", 0.1822, 0.2158, 0.4603], ["O", "4e", 0.2446, 0.721, 0.4594], ["O", "4e", 0.3275, 0.0161, 0.2531]], "relaxed_in": "r²SCAN", "starting_structure": "a calculated one from the Alexandria database"}, "values": {"filled_shells": {"Zn 3d": {"electrons_per_atom": 9.9, "centre_eV": -4.26, "lower_mark_eV": -5.0, "upper_mark_eV": -1.9}, "Ac 6d": {"electrons_per_atom": 1.1, "centre_eV": -2.51, "lower_mark_eV": -4.8, "upper_mark_eV": -1.1}, "Ac 5f": {"electrons_per_atom": 0.4, "centre_eV": -2.25, "lower_mark_eV": -5.5, "upper_mark_eV": -0.8}, "Sn 5s": {"electrons_per_atom": 0.6, "centre_eV": -6.32, "lower_mark_eV": -7.0, "upper_mark_eV": -2.9}, "Sn 5p": {"electrons_per_atom": 0.8, "centre_eV": -3.7, "lower_mark_eV": -5.1, "upper_mark_eV": -1.7}, "O 2p": {"electrons_per_atom": 4.9, "centre_eV": -1.97, "lower_mark_eV": -4.7, "upper_mark_eV": -0.6}}, "shares_within_0.3_eV_of_the_valence_band_top_percent": {"O 2p": 80, "Zn 3d": 15, "Ac 5f": 1, "Ac 6d": 1, "the rest": 3}, "shares_within_0.3_eV_of_the_conduction_band_bottom_percent": {"Sn 5s": 23, "O 2p": 15, "Ac 6d": 1, "Ac 5f": 1, "the rest": 61}, "shares_of_the_highest_filled_state_percent": {"O 2p": 81, "Zn 3d": 16, "Ac 5f": 1, "the rest": 3}, "shares_of_the_lowest_empty_state_percent": {"Sn 5s": 22, "O 2p": 13, "the rest": 65}}, "ground_state": {"method": "r²SCAN", "program": "our DFT code", "energy_above_hull_meV_per_atom": 0, "magnetic_order": "none"}, "notes_on_the_results": {"notes": ["The rest of the states lies in shells that aren't named, such as most elements' outer s, or in no orbital, as between the atoms. At the conduction-band bottom it is so large that the named shells are a poor description. Most metals' empty p shells aren't projected on, so their neighbours' counts and shares take in part of that weight."]}, "run_times": {"this_property": ["Our DFT code, r²SCAN single point with density of states (20 atoms, 75 k-points, 700-point k-mesh for the density of states): 1.8 min on 16 vCPUs (Intel Xeon)."]}}